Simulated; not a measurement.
{"formula": "CuIn2PS2", "space_group": "I-4m2", "property": "second-order optical susceptibility", "method": {"name": "r²SCAN perturbation theory to third order, for the electrons at low frequency with the ions held", "program": "The DFT code, with our own scripts for the figures over directions", "known_error": "The error of these figures isn't known, since our tests against measurement counted no such run."}, "notes": ["The response has local fields but no excitons, and keeps r²SCAN's own gap, which is about 0.2 eV on its k-mesh, though a mesh can miss the band edges.", "Copper's filled 3d levels lie too high in r²SCAN, which often makes the gap far too narrow, so the electrons' response may be several times too large.", "The remaining notes are on the crystal's structure and ground state.", "r²SCAN puts Cu's and Ag's filled d levels too high, so such a compound's gap is typically 0.6 to 1.1 eV too narrow, and can close."], "caution": "Some of these results are doubtful; see the notes after them.", "values": {"powder_d_pm_per_V": null, "largest_d_with_pump_and_harmonic_polarised_alike_pm_per_V": null}, "structure": {"cell": {"a": 4.039, "c": 16.707}, "sites": [["Cu", "2a", 0, 0, 0], ["In", "4e", 0, 0, 0.3409], ["P", "2c", 0, 0.5, 0.25], ["S", "4f", 0, 0.5, 0.5699]], "relaxed_in": "r²SCAN", "starting_structure": "a calculated one, made by putting other elements into a structure from the Materials Project or the Crystallography Open Database and relaxing it with the learned potential PET-OMat"}, "ground_state": {"method": "r²SCAN", "program": "dft", "energy_above_hull_meV_per_atom": 16, "magnetic_order": "none"}, "notes_on_the_results": {"notes": ["This run failed a check, so its figures are only in these notes, as calculated, and aren't given as values. In r²SCAN the gap is only 0.22 eV, under our limit of 0.3 eV, below which a response of third order may be far off. In r²SCAN the least direct gap is only 0.22 eV, under our limit of 0.7 eV, below which a response of third order depends strongly on the gap, and may not be converged.", "d = χ⁽²⁾/2 in pm/V, with x, y and z along a, b and c: d₃₁ = +6.55, and symmetry gives the rest.", "Kurtz and Perry's root mean square over orientations, as for a powder, is 5.53 pm/V. With the pump and its harmonic polarised alike, d reaches 7.56 pm/V, at θ = 55° from z and φ = 0° from x.", "The electrons' refractive index at low frequency is 3.130 for light polarised across c and 3.286 along it. Miller's ratio, the powder's d over the cube of the mean susceptibility of 9.13, is 0.007 pm/V. The run bounds its own numerical error at 0.04 pm/V in an entry of d."]}, "run_times": {"this_property": ["r²SCAN DFPT Raman tensors and χ⁽²⁾ with their ground state (6 atoms, 64 k-points, 1,728-point k-mesh for the density and further k-points of its own for the field's response): 10 min on 16 vCPUs (AMD EPYC)."]}}